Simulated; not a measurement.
{"formula": "Nb2RuIr", "space_group": "P4/mmm", "property": "orbital make-up of the electronic states", "method": {"name": "r²SCAN, with Löwdin's projections of the states", "program": "our DFT code", "known_error": "In our tests on 61 crystals, our DFT code and VASP agreed within 0.05 eV on a centre and 1 point on a share nine times in ten, but another choice of orbitals often changes a share by 10 to 60% of itself, and typically moves a centre by 0.1 eV, or by 0.3 for an early metal's d and 0.7 for a metal's p."}, "notes": ["Our DFT code projects the states on free atoms' orbitals, made orthogonal by Löwdin's method, and our own script averages over energy, so counts and shares are approximate.", "A shell's centre is the mean energy of the middle 80% of its filled states, over all its element's atoms, and its marks are the means around their 10% and 90% points. Its count includes its share of the bonds, so a formally empty shell has one too.", "Energies are from the Fermi level, and states are counted down to −12 eV, or −17 for Nb 4d. A shell may have gaps between its marks, so its centre is a mean and needn't be a level. Weight in a distant band can pull a mark far out, and the centre too.", "Densities of states are of both spins, and are converged to about 5%, except beside narrow peaks and in dips. Those at the Fermi level are averaged over about 0.1 eV, so beside a steep edge they take in its tail.", "The rest of the states lies in shells that aren't named, such as most elements' outer s, or in no orbital, as between the atoms. Most metals' empty p shells aren't projected on, so their neighbours' counts and shares take in part of that weight.", "These states are calculated without spin–orbit coupling, which would split Ir 5d."], "values": {"filled_shells": {"Nb 4d": {"electrons_per_atom": 4.1, "centre_eV": -2.77, "lower_mark_eV": -5.1, "upper_mark_eV": -0.3}, "Ru 4d": {"electrons_per_atom": 7.3, "centre_eV": -2.62, "lower_mark_eV": -4.7, "upper_mark_eV": -0.7}, "Ir 5d": {"electrons_per_atom": 7.9, "centre_eV": -3.37, "lower_mark_eV": -5.0, "upper_mark_eV": -1.1}}, "states_at_the_fermi_level_per_eV_per_atom": 1.01, "mean_states_per_eV_per_atom_in_ranges_from_the_fermi_level": {"−1.5 to 0 eV": 0.92, "−0.3 to 0 eV": 1.13, "0 to 0.3 eV": 0.9, "0 to 1.5 eV": 0.71}, "shares_at_the_fermi_level_percent": {"Nb 4d": 57, "Ru 4d": 20, "Ir 5d": 13, "the rest": 10}, "states_at_the_fermi_level_per_eV_per_atom_of_its_element": {"Nb 4d": 1.15, "Ru 4d": 0.81, "Ir 5d": 0.54}}, "structure": {"cell": {"a": 4.142, "c": 3.693}, "sites": [["Nb", "2e", 0, 0.5, 0.5], ["Ru", "1a", 0, 0, 0], ["Ir", "1c", 0.5, 0.5, 0]], "relaxed_in": "r²SCAN", "starting_structure": "a calculated one from the Alexandria database"}, "ground_state": {"method": "r²SCAN", "program": "our DFT code", "energy_above_hull_meV_per_atom": 83, "magnetic_order": "none"}, "notes_on_the_results": {"notes": ["Within 1.5 eV of the Fermi level the density of states, per eV and atom and averaged over about 0.1 eV, is highest (1.16) at −0.20 eV. Within 1.5 eV of the Fermi level it is lowest (0.45) at +1.15 eV."]}, "run_times": {"this_property": ["Our DFT code, r²SCAN single point with density of states (4 atoms, 810 k-points, 4,608-point k-mesh for the density of states): 16 s on 4 vCPUs (AMD EPYC)."]}}